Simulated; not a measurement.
{"formula": "TiTaMn2", "space_group": "P4/mmm", "property": "Bader charges", "method": {"name": "r²SCAN, with Bader's analysis of the density", "program": "our DFT code", "known_error": "In our tests on over 100 crystals, our DFT code's and VASP's mean charges of an element differed by 0.01 e in the median, and by about 0.3 e at most, in perchlorates, where our DFT code's match a calculation with all the electrons."}, "notes": ["A Bader charge is not an oxidation state: in a salt it's usually smaller, and in an alloy it also counts how the atoms share the space.", "Our own script averages the atoms' charges, and gives any maximum of the density on a bond between two like atoms of a non-metal or metalloid to those atoms.", "Electrons between the atoms, as in an electride, count as an atom's unless the density has a maximum there.", "The values leave out spin–orbit coupling.", "The remaining notes are on the crystal's structure and ground state.", "r²SCAN can give a metal moments that are too large, or that the real one lacks, and can choose the wrong order."], "caution": "The crystal's structure or ground state is in some doubt; see the notes after the results.", "structure": {"cell": {"a": 3.016, "c": 6.01}, "sites": [["Ti", "1a", 0, 0, 0], ["Ta", "1b", 0, 0, 0.5], ["Mn", "2h", 0.5, 0.5, 0.2487]], "relaxed_in": "r²SCAN", "starting_structure": "a calculated one from the Open Quantum Materials Database"}, "values": {"mean_charges_e": {"Ti": 1.21, "Ta": 0.62, "Mn": -0.91}, "mean_basin_volumes_Å3": {"Ti": 9.9, "Ta": 14.7, "Mn": 15.0}}, "ground_state": {"method": "r²SCAN", "program": "our DFT code", "energy_above_hull_meV_per_atom": 15, "magnetic_order": "ferromagnetic"}, "notes_on_the_results": {"notes": ["The remaining notes are on the crystal's structure and ground state.", "Another structure of this formula, one from the Materials Project in space group Fm-3m, lies 11 meV per atom below the crystal."]}, "run_times": {"this_property": ["Our DFT code, r²SCAN single point with Bader charges (4 atoms, 3,872 k-points, spin-polarised): 2.5 min on 4 vCPUs (Intel Xeon)."]}}